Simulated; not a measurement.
{"material": "amorphous Si₀.₈Hf₀.₂O₂ on monolayer WSe₂", "family": "amorphous insulators on monolayer channels", "design": {"channel": "WSe2", "host": "Si", "guest": "Hf", "share": 0.2, "nitrogen": 0}, "what": "one periodic stack of amorphous Si₀.₈Hf₀.₂O₂ and monolayer WSe₂, with two interfaces", "formula": "Hf9W12H8O94Se24Si36", "method": "A stack is periodic, with one perfect trigonal prismatic sheet of 12 formula units between the two faces of a film of the insulator. The film was melted and quenched alone by the learned potential PET-MAD, with every mass set to 25 u, and four hydrogens on each face, which extra anions balance (two H₂O in an oxide). Restraints kept it within 21 Å, the anions apart, and each hydrogen on an anion near its face. That potential, with D3's dispersion, laid the sheet on the film and set the stack's height. Then r²SCAN+rVV10 relaxed its atoms for up to about eight steps at Γ, and r²SCAN at one other k-point lined up the sheet and the film's middle by the potentials at their atoms. The insulator's edges are medians over 6 cells of the glass alone, which PET-MAD quenched and r²SCAN relaxed. They are from PBE0 with 1/ε∞ of exact exchange, in one snapshot of PET-MAD's zero-point and 300 K vibrations. The sheet is cut from the 2H crystal, as r²SCAN+rVV10 relaxes that. Its edges are the free sheet's in HSE06, each moved as spin–orbit coupling moves r²SCAN's. The code is our DFT code, but for the crystal, the spin–orbit shifts and the glass's ε∞, which are VASP's.", "check_against_measurements": {"summary": "This method failed its check, against 20 barriers for holes by photoemission on MoS₂ and WS₂ of one or more layers. A change of insulator was 1.31 eV off (root mean square), where 0.5 was allowed and predicting no change gives 1.28. The values were 1.0 eV off, and the worst, one each of TiO₂ and ZnO, 2.5 eV. Three changes of channel on silica were 0.95 eV off, against 0.57. Six conduction edges by internal photoemission were from 0.4 eV too low to 1.4 eV too high. These figures are from before hydrogen was tethered to the anions in the melt. The channel's gap, which the barrier for electrons subtracts, is unchecked, as are the density, the permittivity and the bonds.", "properties": {}}, "caveats": ["The barriers rest on the dipoles of the film's faces, which the potential and the assumed amount of hydrogen set, and the standard errors leave that out. The potential feels no long-range field, and nothing keeps a film unpolarised. So a stack's barriers are for the film's middle, between faces whose own can differ by 2 eV. An insulator that is grown on a sheet may meet it quite differently, and its screening of the sheet's gap isn't included.", "A stack has a gap if r²SCAN gives it over 0.3 eV at its one k-point. The others are averaged in, and the mean is unsound if they are the majority.", "By our own rule, a cell is partly crystallised if its cations' strongest Bragg peak is over half a perfect crystal's. Glassy ones have 0.15 to 0.4 of it, and some lie between.", "The hybrid's gaps of these glasses can miss those of real films by about 2 eV either way. Silica's is 9.9 eV against a measured 8.9 (Afanas'ev and Stesmans, 2000).", "The quick quench leaves defects in some films, such as molecules of water, or silicon with under four anions."], "against_photoemission": "This very pair wasn't compared. In the check's SiO₂ on multilayer WSe₂, the insulator's conduction edge over the channel's valence edge is 0.41 eV below one group's measured value. This design may miss by another amount.", "this_stack": {"electron_barrier_ev": 2.829, "hole_barrier_ev": 4.365, "r2scan_gap_at_one_k_point_ev": 2.279}, "mean_of_all_stacks": {"electron_barrier_ev": 2.256, "hole_barrier_ev": 4.937, "percent_with_a_gap": 93.75}, "partly_crystallised": false, "strongest_bragg_peak_of_the_cations": 0.243, "closest_pair_across_without_hydrogen": {"atoms": "Se–O", "angstrom": 3.02}, "hydrogens_on_no_anion": 0, "oxygens_with_two_or_more_hydrogens": 0, "silicons_with_under_four_anions": 0, "quench_ps": 13.8, "structure_from_learned_potential": {"lattice_angstrom": [[11.424, 0.0, 0.0], [-5.712, 9.894, 0.0], [0.0, 0.0, 29.157]], "sites_fractional": [["W", 0.1659, 0.6586, 0.0538], ["Se", 0.8321, 0.3234, 0.9965], ["Se", 0.8306, 0.3245, 0.1107], ["W", 0.3319, 0.9911, 0.0532], ["Se", 0.9988, 0.6575, 0.9965], ["Se", 0.998, 0.6573, 0.11], ["W", 0.1655, 0.1582, 0.0533], ["Se", 0.8318, 0.8246, 0.9963], ["Se", 0.8318, 0.8237, 0.1102], ["W", 0.3338, 0.4909, 0.0537], ["Se", 0.9979, 0.1577, 0.9966], ["Se", 0.9982, 0.1564, 0.1108], ["W", 0.4983, 0.8242, 0.0533], ["Se", 0.1652, 0.489, 0.9984], ["Se", 0.1657, 0.4914, 0.1107], ["W", 0.4981, 0.3239, 0.0532], ["Se", 0.1654, 0.9918, 0.9959], ["Se", 0.1656, 0.9914, 0.1099], ["W", 0.6648, 0.6572, 0.0531], ["Se", 0.3324, 0.3247, 0.9961], ["Se", 0.3322, 0.3238, 0.1107], ["W", 0.8313, 0.9908, 0.0535], ["Se", 0.4986, 0.6576, 0.996], ["Se", 0.4992, 0.6582, 0.1101], ["W", 0.6649, 0.1572, 0.0535], ["Se", 0.3317, 0.8237, 0.9962], ["Se", 0.332, 0.8251, 0.1105], ["W", 0.8314, 0.4903, 0.053], ["Se", 0.4986, 0.1573, 0.9965], ["Se", 0.498, 0.1574, 0.1104], ["W", 0.9988, 0.8248, 0.0531], ["Se", 0.665, 0.4904, 0.9959], ["Se", 0.6652, 0.4906, 0.1098], ["W", 0.997, 0.3225, 0.0542], ["Se", 0.6651, 0.9911, 0.9962], ["Se", 0.6644, 0.9906, 0.1106], ["Si", 0.8694, 0.8304, 0.302], ["O", 0.9853, 0.8027, 0.6376], ["Si", 0.5103, 0.181, 0.858], ["O", 0.7313, 0.39, 0.4855], ["O", 0.377, 0.3511, 0.4539], ["Si", 0.557, 0.2473, 0.357], ["O", 0.1186, 0.3721, 0.3889], ["O", 0.9718, 0.5283, 0.6199], ["Hf", 0.0016, 0.6496, 0.8612], ["Si", 0.74, 0.2714, 0.5147], ["Si", 0.3484, 0.2932, 0.5055], ["Si", 0.1563, 0.3633, 0.3368], ["Hf", 0.0995, 0.7381, 0.6124], ["O", 0.8748, 0.9277, 0.6811], ["O", 0.9657, 0.5951, 0.3485], ["O", 0.5371, 0.6856, 0.2173], ["O", 0.1263, 0.2954, 0.7705], ["O", 0.3668, 0.3702, 0.804], ["Si", 0.4948, 0.3563, 0.7875], ["O", 0.1463, 0.7817, 0.5507], ["Si", 0.9988, 0.8812, 0.4402], ["O", 0.1398, 0.6236, 0.8243], ["O", 0.3174, 0.492, 0.7134], ["O", 0.0462, 0.8225, 0.1999], ["O", 0.1444, 0.4767, 0.3063], ["Si", 0.656, 0.102, 0.3056], ["O", 0.4359, 0.0907, 0.3654], ["O", 0.7811, 0.2033, 0.6741], ["O", 0.501, 0.3341, 0.3321], ["O", 0.6606, 0.9397, 0.702], ["O", 0.1053, 0.9485, 0.7123], ["O", 0.0524, 0.401, 0.7036], ["O", 0.8439, 0.8235, 0.459], ["O", 0.581, 0.5383, 0.5837], ["O", 0.4409, 0.2166, 0.7579], ["O", 0.6471, 0.6969, 0.6786], ["O", 0.5384, 0.04, 0.2657], ["O", 0.3364, 0.9924, 0.5039], ["O", 0.6243, 0.3106, 0.4056], ["O", 0.077, 0.2609, 0.4748], ["Si", 0.4299, 0.5194, 0.5753], ["Si", 0.6974, 0.6131, 0.5441], ["Hf", 0.9547, 0.2775, 0.4294], ["O", 0.7921, 0.5686, 0.4141], ["O", 0.6284, 0.5732, 0.4944], ["O", 0.7869, 0.3379, 0.5675], ["Hf", 0.4942, 0.5447, 0.4449], ["O", 0.6062, 0.4814, 0.7577], ["O", 0.3651, 0.6648, 0.8716], ["O", 0.6833, 0.9074, 0.5015], ["O", 0.8708, 0.7134, 0.7175], ["O", 0.8165, 0.5829, 0.5622], ["O", 0.765, 0.7814, 0.2585], ["Si", 0.6284, 0.6393, 0.248], ["Si", 0.2075, 0.5647, 0.8587], ["O", 0.022, 0.8807, 0.2841], ["O", 0.4611, 0.2594, 0.5239], ["O", 0.1003, 0.733, 0.739], ["O", 0.3418, 0.8568, 0.3219], ["O", 0.4057, 0.6533, 0.4467], ["Si", 0.0737, 0.1251, 0.4864], ["O", 0.4513, 0.8967, 0.5782], ["O", 0.223, 0.6582, 0.3889], ["Hf", 0.6569, 0.5333, 0.6925], ["O", 0.1708, 0.9421, 0.7981], ["Hf", 0.5862, 0.8505, 0.5609], ["O", 0.1045, 0.5564, 0.9019], ["O", 0.2465, 0.7401, 0.4766], ["O", 0.6072, 0.1187, 0.7389], ["O", 0.8667, 0.134, 0.3828], ["O", 0.9118, 0.6531, 0.8039], ["Si", 0.4112, 0.9679, 0.6176], ["O", 0.8641, 0.4921, 0.7303], ["Si", 0.111, 0.8396, 0.2514], ["O", 0.11, 0.7067, 0.2681], ["O", 0.5293, 0.5433, 0.3803], ["Si", 0.3219, 0.7262, 0.4314], ["Si", 0.9, 0.1066, 0.3315], ["Si", 0.207, 0.8424, 0.5003], ["O", 0.8923, 0.4078, 0.4175], ["O", 0.6677, 0.2419, 0.323], ["O", 0.8333, 0.2292, 0.4885], ["Si", 0.9629, 0.8557, 0.6862], ["Si", 0.8892, 0.6623, 0.3727], ["Si", 0.8158, 0.47, 0.5952], ["O", 0.3409, 0.4747, 0.6213], ["O", 0.5259, 0.0366, 0.6559], ["O", 0.5929, 0.9904, 0.3468], ["O", 0.6652, 0.5401, 0.2189], ["Hf", 0.8939, 0.3962, 0.6795], ["O", 0.3438, 0.9605, 0.7388], ["Si", 0.445, 0.1141, 0.5358], ["O", 0.3617, 0.1129, 0.8818], ["O", 0.0534, 0.2126, 0.3165], ["Si", 0.6449, 0.0707, 0.6917], ["O", 0.3085, 0.3906, 0.3305], ["O", 0.0666, 0.8336, 0.8858], ["Si", 0.7132, 0.859, 0.6695], ["O", 0.7666, 0.7772, 0.5475], ["O", 0.3755, 0.7931, 0.2356], ["Si", 0.1837, 0.8977, 0.7466], ["O", 0.9481, 0.0207, 0.5188], ["O", 0.2086, 0.1547, 0.5137], ["Si", 0.1627, 0.3618, 0.7201], ["O", 0.1466, 0.1678, 0.8443], ["O", 0.192, 0.2733, 0.6811], ["O", 0.6887, 0.8897, 0.6179], ["O", 0.8308, 0.5011, 0.8866], ["O", 0.2734, 0.9551, 0.2504], ["Si", 0.4448, 0.9532, 0.3649], ["Si", 0.2089, 0.3111, 0.8177], ["Si", 0.4687, 0.4565, 0.3341], ["O", 0.4195, 0.8826, 0.4137], ["O", 0.8083, 0.6963, 0.3339], ["Si", 0.3402, 0.4096, 0.6702], ["O", 0.3972, 0.0832, 0.5896], ["Si", 0.8117, 0.8857, 0.5042], ["Hf", 0.1427, 0.6361, 0.327], ["O", 0.0822, 0.8427, 0.4755], ["O", 0.8711, 0.9533, 0.3283], ["O", 0.35, 0.4121, 0.5359], ["O", 0.997, 0.8123, 0.3923], ["O", 0.8, 0.1196, 0.2932], ["Si", 0.3839, 0.9138, 0.2667], ["O", 0.5576, 0.3295, 0.8347], ["O", 0.1919, 0.4186, 0.8497], ["Hf", 0.1772, 0.0147, 0.8579], ["Si", 0.7638, 0.4195, 0.4308], ["O", 0.6256, 0.2018, 0.8944], ["O", 0.7407, 0.4477, 0.6454], ["O", 0.271, 0.8543, 0.6416], ["O", 0.4887, 0.0733, 0.8172], ["O", 0.4548, 0.6617, 0.5572], ["O", 0.5376, 0.5558, 0.2906], ["O", 0.5943, 0.1365, 0.5259], ["Si", 0.9389, 0.6439, 0.751], ["Si", 0.4697, 0.0914, 0.7629], ["O", 0.066, 0.0434, 0.4388], ["O", 0.4745, 0.3998, 0.6745], ["H", 0.7523, 0.5829, 0.2043], ["H", 0.4497, 0.6113, 0.2091], ["H", 0.4554, 0.784, 0.2328], ["H", 0.9848, 0.8568, 0.1975], ["H", 0.1099, 0.5262, 0.9327], ["H", 0.7493, 0.4823, 0.8705], ["H", 0.7062, 0.2905, 0.8949], ["H", 0.3983, 0.7599, 0.8681]]}, "structure_after_r2scan": {"lattice_angstrom": [[11.424, 0.0, 0.0], [-5.712, 9.894, 0.0], [0.0, 0.0, 29.157]], "sites_fractional": [["W", 0.1706, 0.6303, 0.0515], ["Se", 0.8366, 0.2955, 0.9936], ["Se", 0.8365, 0.2959, 0.1086], ["W", 0.3376, 0.9627, 0.0511], ["Se", 0.0035, 0.6304, 0.9942], ["Se", 0.0032, 0.6295, 0.1084], ["W", 0.1709, 0.1309, 0.0508], ["Se", 0.837, 0.7957, 0.9938], ["Se", 0.8373, 0.796, 0.1085], ["W", 0.3375, 0.4619, 0.0513], ["Se", 0.0028, 0.129, 0.9938], ["Se", 0.0036, 0.1289, 0.1085], ["W", 0.5032, 0.7961, 0.0514], ["Se", 0.17, 0.4613, 0.9951], ["Se", 0.1702, 0.4624, 0.1086], ["W", 0.5035, 0.2954, 0.0511], ["Se", 0.1715, 0.9644, 0.9937], ["Se", 0.1721, 0.9651, 0.1077], ["W", 0.6709, 0.629, 0.0513], ["Se", 0.3379, 0.2965, 0.9935], ["Se", 0.3374, 0.2958, 0.1086], ["W", 0.8368, 0.9623, 0.0512], ["Se", 0.5041, 0.6295, 0.9941], ["Se", 0.5031, 0.6284, 0.1083], ["W", 0.6703, 0.1294, 0.0512], ["Se", 0.3373, 0.796, 0.9938], ["Se", 0.3368, 0.7961, 0.1089], ["W", 0.8369, 0.462, 0.0509], ["Se", 0.5034, 0.1286, 0.9939], ["Se", 0.5037, 0.1291, 0.1086], ["W", 0.0044, 0.7973, 0.0511], ["Se", 0.6702, 0.4623, 0.9938], ["Se", 0.6705, 0.4617, 0.1083], ["W", 0.0021, 0.2948, 0.0514], ["Se", 0.6698, 0.9622, 0.994], ["Se", 0.6702, 0.9626, 0.1086], ["Si", 0.8684, 0.8356, 0.3014], ["O", 0.9826, 0.802, 0.6395], ["Si", 0.5092, 0.1818, 0.8574], ["O", 0.728, 0.3945, 0.4844], ["O", 0.3712, 0.3947, 0.4706], ["Si", 0.5544, 0.2615, 0.3547], ["O", 0.1122, 0.3777, 0.3887], ["O", 0.9696, 0.5284, 0.6207], ["Hf", 0.9988, 0.6493, 0.8628], ["Si", 0.7374, 0.2776, 0.5142], ["Si", 0.3471, 0.3027, 0.5152], ["Si", 0.1512, 0.3669, 0.3369], ["Hf", 0.0947, 0.7392, 0.6115], ["O", 0.8729, 0.9346, 0.6775], ["O", 0.9839, 0.6074, 0.3542], ["O", 0.5241, 0.6926, 0.2175], ["O", 0.1263, 0.3003, 0.77], ["O", 0.3648, 0.3751, 0.8051], ["Si", 0.4943, 0.3634, 0.7893], ["O", 0.1434, 0.7844, 0.55], ["Si", 0.998, 0.8905, 0.4397], ["O", 0.1257, 0.6174, 0.8216], ["O", 0.3198, 0.5149, 0.7202], ["O", 0.049, 0.8193, 0.1966], ["O", 0.1406, 0.4787, 0.3052], ["Si", 0.6472, 0.101, 0.3081], ["O", 0.4269, 0.1089, 0.364], ["O", 0.7813, 0.2136, 0.6724], ["O", 0.511, 0.3571, 0.3285], ["O", 0.6636, 0.9514, 0.701], ["O", 0.104, 0.96, 0.7119], ["O", 0.0515, 0.4201, 0.708], ["O", 0.8432, 0.8356, 0.4585], ["O", 0.5977, 0.5601, 0.5879], ["O", 0.4424, 0.2279, 0.7575], ["O", 0.6468, 0.7047, 0.6837], ["O", 0.532, 0.0341, 0.2676], ["O", 0.333, 0.9899, 0.5014], ["O", 0.6182, 0.3219, 0.4042], ["O", 0.0805, 0.2719, 0.4748], ["Si", 0.4419, 0.5307, 0.5816], ["Si", 0.7091, 0.6292, 0.5465], ["Hf", 0.9527, 0.2829, 0.4299], ["O", 0.7951, 0.5775, 0.4134], ["O", 0.6405, 0.585, 0.4971], ["O", 0.7752, 0.3434, 0.5675], ["Hf", 0.5048, 0.5713, 0.4497], ["O", 0.6076, 0.4919, 0.7612], ["O", 0.3696, 0.6743, 0.8586], ["O", 0.6832, 0.9158, 0.502], ["O", 0.8705, 0.7291, 0.7207], ["O", 0.8283, 0.5979, 0.5645], ["O", 0.7541, 0.7911, 0.2616], ["Si", 0.6153, 0.6521, 0.2502], ["Si", 0.2087, 0.572, 0.8545], ["O", 0.0165, 0.8919, 0.2785], ["O", 0.4605, 0.2589, 0.5199], ["O", 0.0984, 0.7436, 0.7397], ["O", 0.3287, 0.8704, 0.325], ["O", 0.4295, 0.6924, 0.4481], ["Si", 0.0773, 0.1363, 0.4862], ["O", 0.4424, 0.8866, 0.5761], ["O", 0.2441, 0.6624, 0.3859], ["Hf", 0.6619, 0.5438, 0.6966], ["O", 0.1723, 0.9537, 0.7978], ["Hf", 0.5786, 0.8427, 0.559], ["O", 0.1242, 0.5777, 0.9013], ["O", 0.2323, 0.7333, 0.4746], ["O", 0.6037, 0.1292, 0.7351], ["O", 0.8636, 0.1316, 0.3864], ["O", 0.9106, 0.6604, 0.8057], ["Si", 0.4078, 0.9656, 0.6147], ["O", 0.8562, 0.5055, 0.7297], ["Si", 0.1054, 0.8426, 0.2491], ["O", 0.0951, 0.7096, 0.2704], ["O", 0.5176, 0.5396, 0.3855], ["Si", 0.3249, 0.7399, 0.4308], ["Si", 0.8953, 0.1048, 0.3347], ["Si", 0.2007, 0.8416, 0.4988], ["O", 0.8803, 0.4029, 0.4152], ["O", 0.6616, 0.2454, 0.322], ["O", 0.8393, 0.2414, 0.4909], ["Si", 0.9611, 0.8642, 0.6864], ["Si", 0.8966, 0.6707, 0.3724], ["Si", 0.8131, 0.4754, 0.5964], ["O", 0.3751, 0.5386, 0.6296], ["O", 0.5267, 0.0379, 0.6517], ["O", 0.5794, 0.9991, 0.3517], ["O", 0.6457, 0.5518, 0.2192], ["Hf", 0.8919, 0.4058, 0.681], ["O", 0.3416, 0.9711, 0.7368], ["Si", 0.4431, 0.1136, 0.5323], ["O", 0.3596, 0.1102, 0.8804], ["O", 0.0464, 0.2144, 0.3181], ["Si", 0.6438, 0.0787, 0.689], ["O", 0.3034, 0.3919, 0.3319], ["O", 0.0636, 0.8351, 0.885], ["Si", 0.7089, 0.8624, 0.6696], ["O", 0.775, 0.7929, 0.5483], ["O", 0.3527, 0.773, 0.2477], ["Si", 0.1825, 0.9089, 0.7462], ["O", 0.9496, 0.0337, 0.5182], ["O", 0.2077, 0.1616, 0.5153], ["Si", 0.165, 0.3819, 0.7223], ["O", 0.1436, 0.1714, 0.8446], ["O", 0.1996, 0.3106, 0.6789], ["O", 0.6705, 0.8762, 0.6177], ["O", 0.8303, 0.4968, 0.8874], ["O", 0.269, 0.9547, 0.2487], ["Si", 0.431, 0.9692, 0.3671], ["Si", 0.2063, 0.3146, 0.8181], ["Si", 0.4647, 0.469, 0.3359], ["O", 0.3979, 0.9009, 0.4164], ["O", 0.8183, 0.6966, 0.3305], ["Si", 0.3518, 0.4472, 0.6749], ["O", 0.3959, 0.0812, 0.5862], ["Si", 0.8144, 0.8985, 0.5042], ["Hf", 0.1527, 0.6459, 0.3256], ["O", 0.0759, 0.845, 0.4751], ["O", 0.8723, 0.9531, 0.3324], ["O", 0.3481, 0.3835, 0.561], ["O", 0.9954, 0.824, 0.3914], ["O", 0.79, 0.1127, 0.2976], ["Si", 0.3751, 0.9129, 0.269], ["O", 0.5549, 0.3319, 0.8359], ["O", 0.1893, 0.423, 0.8495], ["Hf", 0.1733, 0.0175, 0.8588], ["Si", 0.7592, 0.4254, 0.4296], ["O", 0.6248, 0.1993, 0.8929], ["O", 0.7392, 0.456, 0.6466], ["O", 0.267, 0.8556, 0.6397], ["O", 0.4906, 0.0799, 0.8148], ["O", 0.4576, 0.65, 0.5482], ["O", 0.5312, 0.5831, 0.2963], ["O", 0.5934, 0.1378, 0.5233], ["Si", 0.9379, 0.6559, 0.7528], ["Si", 0.4684, 0.1009, 0.7611], ["O", 0.071, 0.0532, 0.4392], ["O", 0.4762, 0.4202, 0.6784], ["H", 0.7208, 0.5398, 0.2268], ["H", 0.5008, 0.6495, 0.1878], ["H", 0.4265, 0.7567, 0.2391], ["H", 0.9714, 0.8291, 0.1915], ["H", 0.1297, 0.5431, 0.9313], ["H", 0.7448, 0.4809, 0.8752], ["H", 0.7068, 0.287, 0.894], ["H", 0.4048, 0.7694, 0.8542]]}, "definitions": "The barrier for holes is the channel's valence edge less the insulator's, and that for electrons is the insulator's conduction edge less the channel's. By our own rule, the glass's valence edge passes over one filled level for every 20 anions, which in oxides usually puts it 0.2 to 0.7 eV under the highest, and with nitrogen can put it further. Its conduction edge passes over up to as many empty levels that are spread over fewer than ten atoms.", "run_times": ["r²SCAN and HSE06 on the channel in our DFT code, 2 runs (3 to 12 atoms): 24 to 45 s each on 16 vCPUs (AMD EPYC, Intel Xeon).", "melt, quench and vibrations of the glass with PET-MAD, 6 runs (105 atoms): 878 to 936 s each on 4 vCPUs (Intel Xeon).", "r²SCAN relaxation of the glass in our DFT code, 6 runs (105 atoms): 92 to 231 s each on 16 vCPUs (AMD EPYC, Intel Xeon).", "levels of the glass in our DFT code, once with HSE06 and twice with dielectric-dependent PBE0, 6 runs (105 atoms): 227 to 608 s each on 16 vCPUs (AMD EPYC, Intel Xeon).", "melt and quench of the film with PET-MAD, 16 runs (147 atoms): 2,229 to 2,864 s each on 4 vCPUs (AMD EPYC).", "relaxation of the sheet on the film with PET-MAD and D3, 16 runs (183 atoms): 374 to 1,262 s each on 4 vCPUs (AMD EPYC).", "r²SCAN+rVV10 relaxation of the stack in our DFT code, 16 runs (183 atoms): 107 to 355 s each on 16 vCPUs (AMD EPYC, Intel Xeon)."]}